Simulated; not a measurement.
{"formula": "CuPdOSe", "space_group": "P4/nmm", "property": "plasma frequency and Fermi velocity", "method": {"name": "r²SCAN", "program": "The DFT code and BoltzTraP2 26.3.1", "known_error": "In our tests on 28 metals, its plasma frequencies missed the measured ones by 13% in the median and were mostly too high, most of all in the magnets Fe and FeSn, at 1.7 and 2.6 times the measured."}, "notes": ["BoltzTraP2 interpolated the bands from 165 irreducible k-points. The sums over the Fermi surface are at 300 K, without spin–orbit coupling. The plasma frequency is Drude's, unscreened. All electrons are taken to have one mean free path λ, which isn't calculated. Correlations that make electrons heavier are left out."], "structure": {"origin_choice": 2, "cell": {"a": 4.325, "c": 6.58}, "sites": [["Cu", "2c", 0.25, 0.25, 0.2305], ["Pd", "2a", 0.75, 0.25, 0], ["O", "2c", 0.25, 0.25, 0.5105], ["Se", "2c", 0.25, 0.25, 0.7688]], "relaxed_in": "r²SCAN", "starting_structure": "a calculated one from the Open Quantum Materials Database"}, "values": {"plasma_frequency_eV": 3.39, "rms_fermi_velocity_1e5_m_per_s": 4.34, "resistivity_times_mean_free_path_1e-16_ohm_m2": 18.8, "lowest_plasma_frequency_eV": 3.34, "highest_plasma_frequency_eV": 3.41, "resistivity_times_mean_free_path_along_best_axis_1e-16_ohm_m2": 18.2, "resistivity_times_mean_free_path_along_worst_axis_1e-16_ohm_m2": 20.1}, "ground_state": {"method": "r²SCAN", "program": "dft", "energy_above_hull_meV_per_atom": 476, "magnetic_order": "none"}, "notes_on_the_results": {"notes": ["The plasma frequency is 3.41 eV in the ab plane and 3.34 along c, with a root mean square of 3.39. On their own k-mesh, these sums have 0.36 states per eV and atom at the Fermi level.", "The resistivity times λ is 18.2 × 10⁻¹⁶ Ω m² in the ab plane and 20.1 along c, with a harmonic mean of 18.8."]}, "run_times": {"this_property": ["r²SCAN single point with band energies, 2 runs (8 atoms, 384 k-points): 15 s (bands at 72 k-points) and 15 s (bands at 165 k-points) on 4 vCPUs (AMD EPYC).", "r²SCAN single point with band energies (8 atoms, 384 k-points, bands at 320 k-points): 13 s on 16 vCPUs (AMD EPYC).", "BoltzTraP2, band interpolation and Boltzmann transport, 2 runs (8 atoms, 6 bands): 3 s (165 irreducible k-points) and 4 s (72 irreducible k-points) on 4 vCPUs (AMD EPYC).", "Together these used 5.9 vCPU-minutes."]}}